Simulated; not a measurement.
{"formula": "Pb2(BO3)Br", "space_group": "P321", "property": "point defect", "of": {"defect": "Br vacancy"}, "method": {"name": "HSE06 supercell at one k-point, with the atoms held where r²SCAN left them after a search in PBEsol, and corrected for its size", "program": "VASP 6.6.1, with our DFT code for the band gap and the permittivities, and pydefect 0.10.1 for the correction", "known_error": "Seven anion vacancies' levels were 0.5 eV from measured ones on average."}, "notes": ["Charges from +1 to −1 were calculated, in a supercell of 56 atoms whose images lie 10.0 Å apart. There, at one mean-value k-point, away from Γ, VASP relaxed five defect structures with PBEsol, and then, with r²SCAN, the best at each charge that the defect held. A relaxation stops, often at its first step in the second functional, once it is predicted to gain under 4 meV more in the first or 8 meV in the second, and that gain is counted. One that runs out of steps may have up to 50 meV left. The size correction (after Kumagai and Oba) uses a static permittivity of 10.9 to 14.5 by axis.", "In such a compound of Pb, HSE06's gap may be too wide as well as too narrow, and the levels' depths err with it.", "The remaining notes are on the crystal's structure and ground state.", "The gap in r²SCAN is typically 20 to 30% too narrow, by our tests.", "With spin–orbit coupling a gap in r²SCAN is usually too narrow, so it needn't be nearer the real one than the gap without."], "structure": {"cell": {"a": 4.99, "c": 6.79}, "sites": [["Pb", "2d", "1/3", "2/3", 0.21], ["B", "1a", 0, 0, 0], ["O", "3e", 0.7238, 0, 0], ["Br", "1b", 0, 0, 0.5]], "relaxed_in": "r²SCAN", "starting_structure": "a calculated one from the Open Quantum Materials Database"}, "values": {"host_band_gap_eV": 4.29, "stable_charges": [1, 0, -1], "transition_levels": [{"charges": "+1/0", "above_valence_band_eV": 3.54, "below_conduction_band_eV": 0.74}, {"charges": "0/-1", "above_valence_band_eV": 3.82, "below_conduction_band_eV": 0.47}]}, "ground_state": {"method": "r²SCAN", "program": "our DFT code", "energy_above_hull_meV_per_atom": 0, "magnetic_order": "none"}, "notes_on_the_results": {"notes": ["VASP then ran HSE06 on three of the defect's structures and on the perfect cell, with the atoms held. Those are the states that were stable in r²SCAN or might become so, and the hybrid hasn't tested any other charge. The valence-band top is the perfect cell's highest level, moved by r²SCAN's step from its k-point to the true top, and the gap of 4.3 eV is HSE06's by our DFT code. These values leave out spin–orbit coupling, which narrows the ground state's gap by 0.37 eV.", "As the Fermi level rises through the gap, the defect's charge goes from +1 to 0, then −1. (+1/0) lies 3.54 eV above the valence-band top and 0.74 eV below the conduction-band bottom. (0/−1) lies 3.82 eV above the valence-band top and 0.47 eV below the conduction-band bottom.", "Counting from the valence-band top, the study from r²SCAN's energies, in the same gap, has (+1/0) at 3.41 eV; (0/−1) at 3.72 eV.", "At a charge of +1, its 2 nearest B (at first 3.39 Å away) move by under 0.05 Å on average, its 6 nearest Pb (at first 3.49 Å away) move about 0.05 Å outwards, and its 6 nearest O (at first 3.66 Å away) move by under 0.05 Å on average. At a charge of 0, with one unpaired electron and 61% of the atoms' spin on six Pb, its 2 nearest B (at first 3.39 Å away) move by under 0.05 Å on average, its 6 nearest Pb (at first 3.49 Å away) move by under 0.05 Å on average, and its 6 nearest O (at first 3.66 Å away) move by under 0.05 Å on average. At a charge of −1, its 2 nearest B (at first 3.39 Å away) move about 0.05 Å inwards, its 6 nearest Pb (at first 3.49 Å away) move about 0.05 Å inwards, and its 6 nearest O (at first 3.66 Å away) move about 0.05 Å inwards."]}, "run_times": {"this_property": ["Our DFT code, r²SCAN single point, 2 runs (7 atoms): 6 s (100 k-points) and 17 s (288 k-points) on 4 vCPUs.", "Our DFT code, HSE06 single point with band energies (7 atoms, 36 k-points, bands at 1 k-point): 14 s on 16 vCPUs (AMD EPYC).", "Our DFT code, r²SCAN single point with band energies (7 atoms, 144 k-points, bands at 4 k-points): 11 s on 4 vCPUs (Intel Xeon).", "Our DFT code, r²SCAN DFPT Γ-point phonons, permittivity and Born charges with their ground state (7 atoms, 100 k-points, further k-points of its own for the field's response): 33 s on 16 vCPUs (Intel Xeon).", "pydefect, finite-size charge corrections, 7 runs: 2 to 3 s each on 4 vCPUs (AMD EPYC), summing to 18 s.", "Its runs, timed or not, include those on the perfect crystal, and the semilocal search for the defect's structures."]}}